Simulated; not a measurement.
{"formula": "Fe7Ni3", "space_group": "C2/m", "property": "Bader charges", "method": {"name": "r²SCAN, with Bader's analysis of the density", "program": "our DFT code", "known_error": "In our tests on over 100 crystals, our DFT code's and VASP's mean charges of an element differed by 0.01 e in the median, and by about 0.3 e at most, in perchlorates, where our DFT code's match a calculation with all the electrons."}, "notes": ["Sites are numbered by element in the order of the structure's list, and are given only where an element's atoms differ by 0.05 e or more.", "A Bader charge is not an oxidation state: in a salt it's usually smaller, and in an alloy it also counts how the atoms share the space.", "Our own script averages the atoms' charges, and gives any maximum of the density on a bond between two like atoms of a non-metal or metalloid to those atoms.", "Electrons between the atoms, as in an electride, count as an atom's unless the density has a maximum there.", "The remaining notes are on the crystal's structure and ground state.", "r²SCAN puts the magnetic metals Cr, Fe and Co too low in energy beside many of their compounds, so one that has been made can seem unstable, most of all where that element is among its competing phases.", "r²SCAN can give a metal moments that are too large, or that the real one lacks, and can choose the wrong order."], "caution": "The crystal's structure or ground state is in some doubt; see the notes after the results.", "values": {"mean_charges_e": {"Fe": 0.16, "Ni": -0.37}, "charges_of_unlike_sites_e": {"Fe1": 0.01, "Fe2": 0.12, "Fe3": 0.22, "Fe4": 0.22, "Ni1": -0.42, "Ni2": -0.35}, "mean_basin_volumes_Å3": {"Fe": 11.2, "Ni": 12.2}}, "structure": {"cell": {"a": 14.344, "b": 2.9, "c": 5.651, "beta": 101.34}, "sites": [["Fe", "2a", 0, 0, 0], ["Fe", "4i", 0.2005, 0, 0.6023], ["Fe", "4i", 0.3982, 0, 0.1984], ["Fe", "4i", 0.4002, 0, 0.7007], ["Ni", "2c", 0, 0, 0.5], ["Ni", "4i", 0.1978, 0, 0.103]], "relaxed_in": "r²SCAN", "starting_structure": "a calculated one from the Alexandria database"}, "ground_state": {"method": "r²SCAN", "program": "our DFT code", "energy_above_hull_meV_per_atom": 39, "magnetic_order": "ferromagnetic"}, "notes_on_the_results": {"notes": ["The remaining notes are on the crystal's structure and ground state.", "The crystal's relaxation moved far from the starting structure."]}, "run_times": {"this_property": ["Our DFT code, r²SCAN single point with Bader charges (10 atoms, 864 k-points, spin-polarised): 1.7 min on 16 vCPUs (AMD EPYC)."]}}